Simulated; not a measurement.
{"formula": "Fe3OF5", "space_group": "Pmn2_1", "property": "Bader charges", "method": {"name": "r²SCAN+U (U = 2.5 eV on Fe), with Bader's analysis of the density", "program": "our DFT code", "known_error": "In our tests on over 100 crystals, our DFT code's and VASP's mean charges of an element differed by 0.01 e in the median, and by about 0.3 e at most, in perchlorates, where our DFT code's match a calculation with all the electrons."}, "notes": ["Sites are numbered by element in the order of the structure's list, and are given only where an element's atoms differ by 0.05 e or more.", "A Bader charge is not an oxidation state: in a salt it's usually smaller, and in an alloy it also counts how the atoms share the space.", "Our own script averages the atoms' charges, and gives any maximum of the density on a bond between two like atoms of a non-metal or metalloid to those atoms.", "The remaining notes are on the crystal's structure and ground state.", "In our tests on five chlorides and bromides, the gap in r²SCAN with a U was up to 1.5 eV too narrow. We have tested no fluoride, whose gap may be several eV too narrow.", "r²SCAN+U can choose the wrong magnetic order, or give one to a crystal that really has none."], "caution": "The crystal's structure or ground state is in some doubt; see the notes after the results.", "structure": {"cell": {"a": 3.149, "b": 4.748, "c": 14.194}, "sites": [["Fe", "2a", 0, 0.2107, 0], ["Fe", "2a", 0, 0.2315, 0.3489], ["Fe", "2a", 0, 0.2672, 0.6774], ["O", "2a", 0, 0.9485, 0.4466], ["F", "2a", 0, 0.5294, 0.2465], ["F", "2a", 0, 0.5412, 0.9166], ["F", "2a", 0, 0.569, 0.576], ["F", "2a", 0, 0.9491, 0.1093], ["F", "2a", 0, 0.9608, 0.7729]], "relaxed_in": "r²SCAN+U (U = 2.5 eV on Fe)", "starting_structure": "a calculated one from the Alexandria database"}, "values": {"mean_charges_e": {"Fe": 1.74, "O": -1.22, "F": -0.8}, "charges_of_unlike_sites_e": {"Fe1": 2.01, "Fe2": 1.58, "Fe3": 1.61}, "mean_basin_volumes_Å3": {"Fe": 9.0, "O": 13.8, "F": 13.1}}, "ground_state": {"method": "r²SCAN+U", "program": "our DFT code", "energy_above_hull_meV_per_atom": 23, "magnetic_order": "antiferromagnetic"}, "notes_on_the_results": {"notes": ["The remaining notes are on the crystal's structure and ground state.", "Another structure of this formula, one from the Materials Project in space group C2/m, lies 9 meV per atom below the crystal.", "In rougher runs, whose k-points may differ, another magnetic order lies only 3.4 meV per Fe above the one that is given, and has a gap in r²SCAN+U that is about 0.4 eV wider."]}, "run_times": {"this_property": ["Our DFT code, r²SCAN+U single point with Bader charges (18 atoms, 192 k-points, spin-polarised): 71 s on 16 vCPUs (AMD EPYC)."]}}